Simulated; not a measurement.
{"formula": "Na3Ce2PuS6", "space_group": "C2/m", "property": "band gap", "method": {"name": "HSE06, without phonons or spin–orbit coupling", "program": "dft", "known_error": "We have no test on such magnets, and in our tests on four magnetic dioxides of actinides HSE06 missed the measured gap by 0.3 eV on average."}, "notes": ["Whether the gap is direct is judged in the zone of the magnetic cell, which is twice as large as the crystal's primitive cell and folds its bands.", "Spin–orbit coupling, which is left out, splits a partly filled f shell, and may change this gap markedly.", "The remaining notes are on the crystal's structure and ground state.", "r²SCAN leaves the 4f electron of trivalent Ce at the Fermi level, which can make an insulator a metal. A partly filled 4f shell has several states in r²SCAN, and a calculation can end in one that is up to 0.1 eV per atom above the lowest.", "A partly filled 5f shell has several states in r²SCAN, and a calculation can end in one that is up to 0.1 eV per atom above the lowest, with another gap and another ranking of the magnetic orders.", "r²SCAN puts the filled 5f levels of plutonium too high and the empty ones too low, so the real gap may be much wider than r²SCAN's.", "r²SCAN can choose the wrong magnetic order, or give one to a crystal that really has none."], "caution": "The crystal's structure or ground state is in some doubt; see the notes after the results.", "values": {"band_gap_eV": 2.81, "gap_type": "direct", "least_direct_gap_eV": 2.81, "band_gap_with_spin_orbit_eV": null}, "structure": {"cell": {"a": 7.188, "b": 12.417, "c": 7.023, "beta": 109.87}, "sites": [["Na", "2a", 0, 0, 0], ["Na", "4g", 0, 0.3336, 0], ["Ce", "4h", 0, 0.1666, 0.5], ["Pu", "2d", 0, 0.5, 0.5], ["S", "4i", 0.2484, 0, 0.7333], ["S", "8j", 0.2424, 0.3357, 0.7338]], "relaxed_in": "r²SCAN", "starting_structure": "a calculated one from the Alexandria database"}, "ground_state": {"method": "r²SCAN", "program": "dft", "energy_above_hull_meV_per_atom": 0, "band_gap_eV": 0.42, "band_gap_with_spin_orbit_eV": 0.49, "magnetic_order": "antiferromagnetic"}, "notes_on_the_results": {"notes": ["HSE06 with spin–orbit coupling isn't set up here for magnets. The change that the coupling makes in r²SCAN would leave a gap of 2.88 eV, but what it does to this partly filled shell there needn't hold in HSE06.", "The remaining notes are on the crystal's structure and ground state.", "The ground state's moments on plutonium are the spins alone, without the orbital moments that spin–orbit coupling brings. The real moments on plutonium, and their order, may be quite different, or they may vanish."]}, "run_times": {"this_property": ["HSE06 single point with band energies, 2 runs (24 atoms, 12 k-points, bands at 9 k-points, spin-polarised): 20 to 86 min each on 16 vCPUs (AMD EPYC).", "PBEsol+U single point, with its SCF unconverged (24 atoms, 4 k-points, spin-polarised): 1.9 min on 4 vCPUs (Intel Xeon).", "PBEsol+U single point, 2 runs (24 atoms, 4 k-points, spin-polarised): 62 s to 6.0 min each on 4 vCPUs (Intel Xeon).", "PBEsol+U search for the lowest filling of the orbitals (24 atoms, 4 k-points, spin-polarised, light settings): 12 min on 4 vCPUs (Intel Xeon).", "Together these used 30 vCPU-hours."]}}